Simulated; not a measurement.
{"title": "First ligand exchange, on hydroxylated β-Ga₂O₃(010), with 5.8 terminal OH and 5.8 bridging OH per nm²: ZnMe₂ binds at O–H and loses Me as CH₄", "sort": "first ligand exchange", "process": "Steps of this sort occur in a precursor's half-cycle of atomic layer deposition. These molecules and this surface are one of many combinations that were calculated for comparison, and need not be a working process.", "equation": "O–H* + ZnMe₂ → O–ZnMe* + CH₄", "notation": "A star marks what is bound to the surface. Me is methyl.", "surface": "hydroxylated β-Ga₂O₃(010), with 5.8 terminal OH and 5.8 bridging OH per nm²", "molecules": ["ZnMe₂, dimethylzinc", "CH₄, methane"], "series": [{"series": "on several surfaces: ZnMe₂ binds at X–H and loses Me as CH₄", "what_changes": "the surface", "here": "hydroxylated β-Ga₂O₃(010), with 5.8 terminal OH and 5.8 bridging OH per nm²"}, {"series": "on hydroxylated β-Ga₂O₃(010), with 5.8 terminal OH and 5.8 bridging OH per nm²: ZnL₂ binds at O–H and loses L as HL", "what_changes": "the ligand L", "here": "Me"}], "method": {"slab": "The slab was cut from the bulk crystal, with 6 planes, of which the lowest 2 are held. Water was split on it, at places that were sought with the learned potential PET-MAD and ranked in r²SCAN+rVV10. Its back has the same ending, which is held too. The cell has r²SCAN+rVV10's own lattice constants. For this record DFT relaxed all but the 64 held atoms of the slab's 168 (Ga₄₈H₃₂O₈₈), in a periodic cell of 11.59 by 12.21 Å at 104° (1.37 nm²) that is 27.5 Å high.", "dft": "Plane-wave PAW DFT in our DFT code, with a cutoff of 540 eV (around which the plane waves fade out), the Γ point alone, Gaussian smearing of 0.01 eV and a dipole correction. Each gas is one molecule in a box, at the same cutoff. Structures were converged on r²SCAN+rVV10's own forces, to 0.03 eV/Å unless a doubt says otherwise, by our optimiser, in which a learned potential only chooses the next point. Each energy is then a single point with a search for lower electronic states, magnetic ones included. The values in HSE06-D3(BJ), rev-vdW-DF2, RPBE and ωB97M-V are such single points on r²SCAN+rVV10's structures, and not those methods' own minima or saddles. RPBE has no dispersion term, so can put a state that dispersion binds, as it does a large adsorbed molecule, far too high.", "search": "Paths were searched with the potential PET-MAD (PET-MAD-S 1.6, learned from r²SCAN without spin), with D3(BJ) added. From 32 choices of reacting atoms it relaxed 202 poses with the bonds half made, tried to climb from 32 of them to saddles, and drove the bonds from 20 other starts, and found 47 paths, repeats included. The choices were of these sorts: at an OH bonded to one Ga, with that group's own hydrogen; at an OH bonded to one Ga, with the proton of a neighbour, an OH bonded to one Ga; at an OH bonded to one Ga, with the proton of a neighbour, an OH bonded to two Ga; at an OH bonded to two Ga, with that group's own hydrogen, from a start that also touches an OH bonded to one Ga; at an OH bonded to one Ga, with that group's own hydrogen, from a start that also touches an OH bonded to two Ga. A second learned potential made 184 further searches for saddles and relaxed 200 poses of the adsorbed gas. 4 of the lowest paths were then tried in DFT. The record gives one that runs downhill from the gas if there is one, and otherwise the lowest, preferring those without side reactions. Each saddle has a negative curvature in DFT, and was followed down on both sides. A lower path, or another reaction altogether, may exist. Any barrier between the gas and the path's start wasn't searched for in DFT.", "zero_point_terms": "They are harmonic, from the vibrations of 16 atoms at and around the reacting bonds, with all the others held. Each is for r²SCAN+rVV10's own states, and needn't suit a method whose value is between others.", "warnings": "The optimiser's points go through the program's interface for dynamics, which can warn of a trajectory's energy whenever the search jumps to an unrelated structure. A real change of electronic state at a given structure shows against its single point, and is then listed as a doubt."}, "known_errors": ["This sort of step missed our check against measurements. Against 4 measured apparent activation energies, of silanes with silica's OH and of water with Al–CH₃, with zero-point terms added, r²SCAN+rVV10 was off by 0.27 eV on average (31% of their mean size), and too low in 2. On the same structures the error was 0.26 eV (30%) in HSE06-D3(BJ), 0.28 eV (33%) in rev-vdW-DF2, 0.48 eV (56%) in RPBE. Of 5 differences over 0.3 eV between those cases, r²SCAN+rVV10 had the right sign in 3, and was off by 0.45 eV (55%) on average. One reference was measured in supercritical CO₂, and one is our slope through two measured rates. No barrier of a metal precursor, or on a nitride, was checked. As a rough test of energies, one molecule's ligand exchanges in r²SCAN+rVV10 released this share of a whole cycle's measured heat, which includes the film's condensation: 72% for Al₂O₃.", "In 97 random steps of this kind, searched with one potential, a second search with twice the tries found a path more than 0.1 eV lower, or one with no barrier, in 16, where barriers averaged 0.9 eV. Three slower ones hadn't ended, and neither search can find a mechanism that wasn't among its routes.", "On our structures, mostly of non-metals, VASP's single points repeated 133 of r²SCAN+rVV10's barriers to 0.008 eV on average (1% of their mean size), and 159 reaction energies to 0.012 eV (1%). A finer k-mesh moved such values by under 0.01 eV on average (under 1%), and by 0.17 eV at most.", "Energies are electronic ones, extrapolated to no smearing, with no zero-point, thermal or entropy terms and no spin–orbit coupling. They hold for this slab and coverage, and the slab's size wasn't varied for this case."], "reacting_bonds": {"site_and_mechanism": "at an OH bonded to two Ga, with that group's own hydrogen, from a start that also touches an OH bonded to one Ga", "bonds_to_form": ["H147–C174", "Zn169–O135"], "bonds_to_break": ["O135–H147", "Zn169–C174"], "pairs_that_the_search_drew_together": ["Zn169–O153"]}, "outcome": "One saddle was found on the path.", "values": [{"quantity": "barrier", "definition": "The energy of the saddle less that of the adsorbed complex. The path itself starts 0.06 eV above the latter, and no barrier between those two was calculated.", "eV": {"r²SCAN+rVV10": 0.33, "HSE06-D3(BJ)": 0.38, "rev-vdW-DF2": 0.39, "RPBE": 0.38, "ωB97M-V": 0.45}, "agreement": "The slab's 4 methods with dispersion span 0.12 eV, or 36% of r²SCAN+rVV10's value.", "zero_point_term_to_add_eV": {"r²SCAN+rVV10": -0.13}}, {"quantity": "saddle's energy from the gas", "definition": "The energy of the saddle less that of the reactants apart. It's negative where the saddle lies below the gas's level.", "eV": {"r²SCAN+rVV10": -0.47, "HSE06-D3(BJ)": -0.36, "rev-vdW-DF2": -0.14, "RPBE": 0.64, "ωB97M-V": -0.3}, "agreement": "The slab's 4 methods with dispersion agree on the sign, and span 0.33 eV, or 70% of r²SCAN+rVV10's value. RPBE, without dispersion, has the opposite sign to r²SCAN+rVV10.", "zero_point_term_to_add_eV": {"r²SCAN+rVV10": -0.09}}, {"quantity": "reverse barrier", "definition": "The energy of the saddle less that of the path's end.", "eV": {"r²SCAN+rVV10": 1.69, "HSE06-D3(BJ)": 1.74, "rev-vdW-DF2": 1.66, "RPBE": 1.81, "ωB97M-V": 1.83}, "agreement": "The slab's 4 methods with dispersion span 0.17 eV, or 10% of r²SCAN+rVV10's value.", "zero_point_term_to_add_eV": {"r²SCAN+rVV10": -0.13}}, {"quantity": "largest rise", "definition": "Each method's own largest rise from one state to a later one, between the reactants and the products, among the states that it calculated. In r²SCAN+rVV10 it's from the adsorbed complex to the saddle.", "eV": {"r²SCAN+rVV10": 0.33, "HSE06-D3(BJ)": 0.38, "rev-vdW-DF2": 0.39, "RPBE": 0.64, "ωB97M-V": 0.45}, "agreement": "The slab's 4 methods with dispersion span 0.12 eV, or 36% of r²SCAN+rVV10's value.", "zero_point_term_to_add_eV": {"r²SCAN+rVV10": -0.13}}, {"quantity": "adsorption energy", "definition": "The energy of the adsorbed complex less that of the reactants apart. It's negative where the gas binds, before it reacts. Only places near the reacting sites were searched.", "eV": {"r²SCAN+rVV10": -0.8, "HSE06-D3(BJ)": -0.74, "rev-vdW-DF2": -0.54, "RPBE": 0.26, "ωB97M-V": -0.75}, "agreement": "The slab's 4 methods with dispersion agree on the sign, and span 0.26 eV, or 32% of r²SCAN+rVV10's value. RPBE, without dispersion, has the opposite sign to r²SCAN+rVV10.", "zero_point_term_to_add_eV": {"r²SCAN+rVV10": 0.03}}, {"quantity": "reaction energy", "definition": "The energy of the products apart less that of the reactants apart. It's negative where the step releases energy. The surface after was relaxed from this path's end, and may not be in its lowest form.", "eV": {"r²SCAN+rVV10": -2.0, "HSE06-D3(BJ)": -1.95, "rev-vdW-DF2": -1.68, "RPBE": -1.32, "ωB97M-V": -1.99}, "agreement": "The slab's 4 methods with dispersion agree on the sign, and span 0.32 eV, or 16% of r²SCAN+rVV10's value. RPBE, without dispersion, has the same sign as r²SCAN+rVV10.", "zero_point_term_to_add_eV": {"r²SCAN+rVV10": -0.01}}, {"quantity": "reaction energy before anything leaves", "definition": "The energy of the path's end less that of the reactants apart.", "eV": {"r²SCAN+rVV10": -2.16, "HSE06-D3(BJ)": -2.1, "rev-vdW-DF2": -1.8, "RPBE": -1.17, "ωB97M-V": -2.13}, "agreement": "The slab's 4 methods with dispersion agree on the sign, and span 0.36 eV, or 17% of r²SCAN+rVV10's value. RPBE, without dispersion, has the same sign as r²SCAN+rVV10.", "zero_point_term_to_add_eV": {"r²SCAN+rVV10": 0.03}}, {"quantity": "desorption energy of what leaves", "definition": "The energy of the products apart less that of the path's end. It includes the surface's relaxation afterwards, and no barrier to it was searched for.", "eV": {"r²SCAN+rVV10": 0.16, "HSE06-D3(BJ)": 0.15, "rev-vdW-DF2": 0.12, "RPBE": -0.14, "ωB97M-V": 0.14}, "agreement": "The slab's 4 methods with dispersion agree on the sign, and span 0.04 eV, or 25% of r²SCAN+rVV10's value. RPBE, without dispersion, has the opposite sign to r²SCAN+rVV10.", "zero_point_term_to_add_eV": {"r²SCAN+rVV10": -0.04}}], "rate_constants": {"about": "log₁₀ of rates in s⁻¹ over one saddle at one site, by harmonic transition-state theory. Each takes its method's energies, and r²SCAN+rVV10's quantum vibrations of the atoms that the zero-point terms cover, with those under 50 cm⁻¹ raised to that. The spread is that of the methods with dispersion. It isn't the whole error, since tunnelling, other paths, anharmonic motion and the other atoms' entropy are left out. None is given where a barrier is too low for the theory, or from a molecule that the method binds by under 3kT. They haven't been checked against measurements, and aren't rates of growth or etching.", "tables": [{"of": "From the gas over the saddle. It's for a free site and an ideal gas at 1 Torr, and holds while adsorbed molecules mostly desorb again. None is given where they would mostly fill the site.", "rates": [{"celsius": 100, "log10_per_second": {"r²SCAN+rVV10": null, "HSE06-D3(BJ)": null, "rev-vdW-DF2": 4.1, "RPBE": -6.5, "ωB97M-V": null}}, {"celsius": 200, "log10_per_second": {"r²SCAN+rVV10": null, "HSE06-D3(BJ)": null, "rev-vdW-DF2": 3.5, "RPBE": -4.8, "ωB97M-V": null}}, {"celsius": 300, "log10_per_second": {"r²SCAN+rVV10": null, "HSE06-D3(BJ)": null, "rev-vdW-DF2": 3.2, "RPBE": -3.7, "ωB97M-V": 4.6}}, {"celsius": 400, "log10_per_second": {"r²SCAN+rVV10": null, "HSE06-D3(BJ)": 4.6, "rev-vdW-DF2": 3.0, "RPBE": -2.9, "ωB97M-V": 4.2}}]}, {"of": "From the adsorbed complex over the saddle. The molecule can desorb instead, so this doesn't rank gases by how readily they react.", "rates": [{"celsius": 100, "log10_per_second": {"r²SCAN+rVV10": 9.9, "HSE06-D3(BJ)": 9.3, "rev-vdW-DF2": 9.1, "RPBE": null, "ωB97M-V": 8.4}, "spread_in_decades": 1.5}, {"celsius": 200, "log10_per_second": {"r²SCAN+rVV10": 10.6, "HSE06-D3(BJ)": 10.1, "rev-vdW-DF2": 10.0, "RPBE": null, "ωB97M-V": 9.4}, "spread_in_decades": 1.2}, {"celsius": 300, "log10_per_second": {"r²SCAN+rVV10": 11.0, "HSE06-D3(BJ)": 10.6, "rev-vdW-DF2": 10.5, "RPBE": null, "ωB97M-V": 10.0}, "spread_in_decades": 1.0}, {"celsius": 400, "log10_per_second": {"r²SCAN+rVV10": 11.3, "HSE06-D3(BJ)": 11.0, "rev-vdW-DF2": 10.9, "RPBE": null, "ωB97M-V": 10.5}, "spread_in_decades": 0.8}]}, {"of": "Backwards from the path's end over the saddle. The molecule can desorb instead, so this doesn't rank gases by how readily they react.", "rates": [{"celsius": 100, "log10_per_second": {"r²SCAN+rVV10": -9.8, "HSE06-D3(BJ)": -10.4, "rev-vdW-DF2": null, "RPBE": null, "ωB97M-V": -11.7}}]}]}, "notes": ["A separate search over sites and conformers found no product of this equation alone that lies more than 0.05 eV below this path's."], "states": {"about": "All of these are r²SCAN+rVV10's, unless a key names another method. An atom's number is its place in the cell, and a bonded neighbour is any atom within about 1.3 times the sum of the covalent radii, which at a saddle can be a mere contact. Energies count from the surface before the step, with any arriving gas far away. An imaginary wavenumber is from DFT's curvature along a direction that the optimiser's model gave, so its size is a lower limit. Stiff vibrations are the harmonic ones above 1300 cm⁻¹, of the atoms around the reacting bonds alone. A slab's gap and edges are those of the whole thin slab at its k-points, surface states and underside included, so they aren't the material's own. Where a molecule has no bound empty level, its LUMO is a state of its box. The dipole is the whole cell's, and is positive where its positive end is on top.", "in_order": [{"state": "the surface before the step", "is": "a minimum", "lengths_Å": {"O135–H147": 0.99}, "stiff_vibrations_per_cm": [3321, 3847], "bonded_neighbours_Å": {"O135": "H147 0.99, Ga109 1.85, Ga127 1.94", "H147": "O135 0.99", "O153": "H167 0.96, Ga125 1.89"}, "bader_charges_e": {"O135": -1.29, "H147": 0.64, "O153": -1.26}, "gap_eV": {"r²SCAN+rVV10": 3.46, "HSE06-D3(BJ)": 4.69}, "band_edges_from_the_vacuum_eV": {"r²SCAN+rVV10": {"highest_filled": -6.92, "lowest_empty": -3.46}, "HSE06-D3(BJ)": {"highest_filled": -7.78, "lowest_empty": -3.09}}, "dipole_e_Å": -0.04}, {"state": "the arriving gas", "is": "a molecule of ZnC₂H₆", "lengths_Å": {"Zn169–C174": 1.91}, "bonded_neighbours_Å": {"Zn169": "C174 1.91, C170 1.91", "C174": "H175 1.09, H177 1.09, H176 1.09, Zn169 1.91"}, "bader_charges_e": {"Zn169": 0.8, "C174": -0.37}, "homo_lumo_gap_eV": {"r²SCAN+rVV10": 5.9, "HSE06-D3(BJ)": 6.17}}, {"state": "the adsorbed complex", "is": "a minimum off the path, the lowest that was found with the gas whole, which may lie at another site", "energy_eV": -0.8, "lengths_Å": {"Zn169–C174": 1.96, "Zn169–O160": 2.32, "Zn169–O157": 2.34}, "bonded_neighbours_Å": {"O157": "H163 0.98, Ga141 1.81", "O160": "H165 0.97, Ga144 1.82", "Zn169": "C174 1.96, C170 1.96", "C174": "H175 1.09, H177 1.10, H176 1.10, Zn169 1.96"}, "bader_charges_e": {"O157": -1.28, "O160": -1.26, "Zn169": 0.94, "C174": -0.35, "sum over the atoms from the gas": -0.02}, "gap_eV": {"r²SCAN+rVV10": 1.8, "HSE06-D3(BJ)": 2.68}, "dipole_e_Å": -0.45}, {"state": "the path's start", "is": "a minimum", "energy_eV": -0.74, "lengths_Å": {"H147–C174": 2.01, "Zn169–O135": 3.19, "O135–H147": 0.98, "Zn169–C174": 2.0, "Zn169–O153": 2.26}}, {"state": "the saddle", "is": "a saddle", "energy_eV": -0.47, "lengths_Å": {"H147–C174": 1.44, "Zn169–O135": 2.92, "O135–H147": 1.21, "Zn169–C174": 2.14, "Zn169–O153": 2.11}, "angles_deg": {"O135–H147–C174": 166, "Zn169–C174–H147": 68, "H147–O135–Zn169": 37, "C174–Zn169–O135": 60}, "imaginary_wavenumber_per_cm": 954, "bonded_neighbours_Å": {"O135": "H147 1.21, Ga109 1.82, Ga127 1.88", "H147": "O135 1.21", "O153": "H167 0.96, Ga125 1.86, Zn169 2.11", "Zn169": "C170 1.95, C174 2.14, O153 2.11, O155 2.18", "C174": "H177 1.09, H176 1.10, H175 1.10, Zn169 2.14"}, "bader_charges_e": {"O135": -1.28, "H147": 0.48, "O153": -1.25, "Zn169": 1.05, "C174": -0.42}, "gap_eV": {"r²SCAN+rVV10": 2.32, "HSE06-D3(BJ)": 3.25}, "dipole_e_Å": -0.25, "other_bonds_since_the_reactants": "O155–Zn169 formed"}, {"state": "the path's end", "is": "a minimum", "energy_eV": -2.16, "lengths_Å": {"H147–C174": 1.09, "Zn169–O135": 1.96, "O135–H147": 5.19, "Zn169–C174": 4.97, "Zn169–O153": 2.07}, "bonded_neighbours_Å": {"O135": "Ga109 1.80, Ga127 1.88, Zn169 1.96", "H147": "C174 1.09", "O153": "H167 0.96, Ga125 1.87, Zn169 2.07", "Zn169": "C170 1.94, O135 1.96, O153 2.07, O155 2.18", "C174": "H175 1.09, H176 1.09, H177 1.09, H147 1.09"}, "bader_charges_e": {"O135": -1.31, "H147": 0.0, "O153": -1.25, "Zn169": 1.1, "C174": -0.01}, "gap_eV": {"r²SCAN+rVV10": 2.69, "HSE06-D3(BJ)": 3.67}, "dipole_e_Å": -0.08, "other_bonds_since_the_reactants": "O155–Zn169 formed"}, {"state": "the surface after the step", "is": "a minimum", "lengths_Å": {"Zn169–O135": 1.95, "Zn169–O153": 2.08}, "stiff_vibrations_per_cm": [1456, 1458, 2999, 3065, 3091, 3830], "bonded_neighbours_Å": {"O135": "Ga109 1.79, Ga127 1.87, Zn169 1.95", "O153": "H167 0.96, Ga125 1.88, Zn169 2.08", "Zn169": "C170 1.94, O135 1.95, O153 2.08, O155 2.18"}, "bader_charges_e": {"O135": -1.32, "O153": -1.25, "Zn169": 1.11}, "gap_eV": {"r²SCAN+rVV10": 2.74, "HSE06-D3(BJ)": 3.72}, "band_edges_from_the_vacuum_eV": {"r²SCAN+rVV10": {"highest_filled": -6.25, "lowest_empty": -3.52}, "HSE06-D3(BJ)": {"highest_filled": -6.89, "lowest_empty": -3.17}}, "dipole_e_Å": -0.09, "other_bonds_since_the_reactants": "O155–Zn169 formed"}, {"state": "the leaving gas", "is": "a molecule of CH₄", "lengths_Å": {"H147–C174": 1.09}, "bonded_neighbours_Å": {"H147": "C174 1.09", "C174": "H176 1.09, H147 1.09, H177 1.09, H175 1.09"}, "bader_charges_e": {"H147": -0.01, "C174": 0.02}, "homo_lumo_gap_eV": {"r²SCAN+rVV10": 9.74, "HSE06-D3(BJ)": 10.18}}]}, "structures": {"about": "Positions in Å of the reacting groups and the atoms that hold them, with the vacuum along +z. The slab is periodic in its plane, so two bonded atoms may be printed a cell apart. The minima and saddles are r²SCAN+rVV10's.", "the path's start": "Ga109 5.86 4.83 14.09; Ga125 3.13 4.01 15.57; Ga127 5.54 7.86 15.53; O135 5.89 5.96 15.54; H147 6.11 5.58 16.42; O153 3.81 4.12 17.28; O155 4.66 7.46 17.12; H167 3.61 3.33 17.79; Zn169 5.03 5.50 18.58; C170 3.73 6.14 19.87; H171 2.81 6.45 19.37; H172 4.10 6.99 20.45; H173 3.46 5.36 20.59; C174 6.83 4.75 18.11; H175 7.03 4.09 18.96; H176 6.88 4.10 17.23; H177 7.65 5.48 18.07", "the saddle": "Ga109 5.86 4.90 14.16; Ga125 3.12 4.03 15.55; Ga127 5.53 7.80 15.53; O135 5.88 5.96 15.64; H147 6.14 5.52 16.73; O153 3.76 4.21 17.29; O155 4.52 7.46 17.12; H167 3.58 3.43 17.83; Zn169 4.83 5.69 18.35; C170 4.03 6.14 20.07; H171 3.04 6.58 19.94; H172 4.63 6.87 20.62; H173 3.91 5.26 20.72; C174 6.75 4.89 17.87; H175 6.54 4.40 18.83; H176 7.00 4.04 17.22; H177 7.64 5.50 18.03", "the path's end": "Ga109 5.87 4.91 14.16; Ga125 3.16 4.02 15.53; Ga127 5.54 7.80 15.50; O135 5.87 5.96 15.62; H147 8.28 2.34 18.46; O153 4.01 4.25 17.19; O155 4.59 7.45 17.13; H167 4.02 3.47 17.75; Zn169 5.59 5.55 17.51; C170 6.69 5.29 19.08; H171 6.46 6.04 19.84; H172 7.76 5.39 18.84; H173 6.54 4.31 19.54; C174 8.84 2.29 19.40; H175 8.29 1.66 20.09; H176 9.81 1.84 19.21; H177 8.95 3.28 19.83"}, "run_times": ["search for the step's paths with the learned potential PET-MAD and D3(BJ) (177 atoms): 5,406 s on 16 vCPUs (Intel Xeon).", "first guesses at the step's saddles with the learned potential PET-MAD and D3(BJ) (177 atoms): 607 s on 16 vCPUs (AMD EPYC).", "searches for saddles and their ends with a learned potential, and not DFT, 3 runs (177 atoms): 50 to 174 s each on one shared H100.", "turning groups about their bonds, with no energies: 4 s on 4 vCPUs (AMD EPYC).", "relaxations with a learned potential, and not DFT, 2 runs (172 to 177 atoms): 38 to 56 s each on one shared H100.", "checks of the proposed structures with the learned potential PET-MAD and D3(BJ), 2 runs (177 atoms): 89 to 385 s each on 8 vCPUs (AMD EPYC).", "r²SCAN+rVV10 relaxation in our DFT code, with the learned potential PET-MAD choosing the steps, 10 runs (168 to 177 atoms): 39 to 305 s each on 16 vCPUs (AMD EPYC, Intel Xeon).", "r²SCAN+rVV10 single point in our DFT code, with a search for lower electronic states, 13 runs (168 to 177 atoms): 55 to 396 s each on 16 vCPUs (AMD EPYC, Intel Xeon).", "r²SCAN+rVV10 relaxation of a molecule in our DFT code, with the learned potential PET-MAD choosing the steps, 3 runs (5 to 9 atoms): 17 to 26 s each on 8 vCPUs (AMD EPYC).", "r²SCAN+rVV10 single point of a molecule in our DFT code, with a search for lower electronic states, 3 runs (5 to 9 atoms): 19 to 53 s each on 8 vCPUs (AMD EPYC, Intel Xeon).", "r²SCAN+rVV10 search for saddles and their ends in our DFT code, with the learned potential PET-MAD choosing the steps (177 atoms): 879 s on 16 vCPUs (AMD EPYC).", "search for the lowest product with the learned potential PET-MAD and D3(BJ) (177 atoms): 813 s on 16 vCPUs (AMD EPYC).", "rev-vdW-DF2 single point of a molecule in our DFT code, with a search for lower electronic states, 2 runs (5 to 9 atoms): 13 to 28 s each on 8 vCPUs (AMD EPYC).", "RPBE single point of a molecule in our DFT code, with a search for lower electronic states, 2 runs (5 to 9 atoms): 8 to 9 s each on 8 vCPUs (AMD EPYC, Intel Xeon).", "HSE06-D3(BJ) single point of a molecule in our DFT code, with a search for lower electronic states, 2 runs (5 to 9 atoms): 13 to 16 s each on 8 vCPUs (AMD EPYC).", "ωB97M-V single point of a molecule in our DFT code, with a search for lower electronic states, 2 runs (5 to 9 atoms): 41 to 65 s each on 8 vCPUs (AMD EPYC, Intel Xeon).", "rev-vdW-DF2 single point in our DFT code, with a search for lower electronic states (168 atoms): 60 s on 16 vCPUs (AMD EPYC).", "RPBE single point in our DFT code, with a search for lower electronic states (168 atoms): 49 s on 16 vCPUs (Intel Xeon).", "HSE06-D3(BJ) single point in our DFT code, with a search for lower electronic states (168 atoms): 18 s on one H200.", "ωB97M-V single point in our DFT code, with a search for lower electronic states (168 atoms): 33 s on one H200.", "rev-vdW-DF2 single points on 4 structures in our DFT code, with a search for lower electronic states (177 atoms): 571 s on 16 vCPUs (Intel Xeon).", "RPBE single points on 4 structures in our DFT code, with a search for lower electronic states (177 atoms): 399 s on 16 vCPUs (Intel Xeon).", "HSE06-D3(BJ) single points on 4 structures in our DFT code, with a search for lower electronic states (177 atoms): 71 s on one H100.", "ωB97M-V single points on 4 structures in our DFT code, with a search for lower electronic states (177 atoms): 136 s on one H100.", "r²SCAN+rVV10 force constants by finite differences in our DFT code, 5 runs (168 to 177 atoms): 336 to 1,909 s each on 16 vCPUs (AMD EPYC, Intel Xeon).", "r²SCAN+rVV10 force constants by finite differences in our DFT code, 2 runs (5 to 9 atoms): 113 to 327 s each on 8 vCPUs (Intel Xeon)."]}